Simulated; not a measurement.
{"material": "amorphous Y₀.₉Al₀.₁O₁.₅ on InGaAs₂", "family": "amorphous insulators on silicon, germanium and other cubic channels", "design": {"channel": "InGaAs2", "host": "Y", "guest": "Al", "share": 0.1, "nitrogen": 0}, "what": "one cell of amorphous Y₀.₉Al₀.₁O₁.₅", "formula": "Al4Y36O60", "method": "Quenched from the melt with the learned potential PET-MAD, which also gave the vibrations, and relaxed with its cell in r²SCAN (our DFT code). The gap with vibrations is from one snapshot, so its difference from the gap at rest is noisy. A gap is at Γ. It passes over one filled level for every 20 anions, and up to as many empty ones that are spread over fewer than ten atoms. The optical permittivity is from r²SCAN in VASP.", "check_against_measurements": {"summary": "This method failed its check, against internal photoemission from one group on 12 channels and photoemission from seven groups on silicon. Between channels, a change in the insulator's conduction edge over the channel's valence edge was 0.68 eV off (root mean square), where 0.5 was allowed and predicting no change gives 0.70. A change of insulator was 0.69 eV off for electrons, against 0.64, and 0.87 for holes, against 0.92. Without silica, both were about twice as far off as predicting no change. Against internal photoemission, the conduction edges of insulators other than silica lay 0.5 eV too low on silicon, on average, and 0.5 eV too high on germanium. Barriers for holes were 0.7 eV too high on average, and Al₂O₃'s and HfO₂'s on silicon 0.9 to 2.3 eV too high. Nine of the alloy channels weren't compared, SiGe among them. The channel's gap, which the barrier for electrons subtracts, is unchecked, as are the density, the permittivity and the bonds.", "properties": {}}, "caveats": ["By our own rule, a cell is partly crystallised if its cations' strongest Bragg peak is over half a perfect crystal's. Glassy ones have 0.15 to 0.4 of it, and some lie between.", "The hybrid's gaps of these glasses can miss those of real films by about 2 eV either way. Silica's is 9.9 eV against a measured 8.9 (Afanas'ev and Stesmans, 2000)."], "quench_ps": 13.8, "partly_crystallised": false, "density_g_cm3": 4.857, "optical_permittivity_zz": 3.719, "gap_ev": {"r2scan": 4.216, "hse06": 5.166, "dielectric_dependent_pbe0": 6.069, "dielectric_dependent_pbe0_with_vibrations": 5.729}, "cations": {"Al": {"anions_around": 4.25, "median_bond_angstrom": 1.775}, "Y": {"anions_around": 6.111, "median_bond_angstrom": 2.292}}, "largest_force_left_ev_angstrom": 0.037, "structure_from_learned_potential": {"lattice_angstrom": [[11.352, 0.0, 0.0], [0.0, 11.352, 0.0], [0.0, 0.0, 11.352]], "sites_fractional": [["Al", 0.9948, 0.751, 0.9125], ["O", 0.7262, 0.606, 0.7718], ["O", 0.7453, 0.6981, 0.2655], ["Y", 0.7166, 0.4418, 0.6745], ["Y", 0.6916, 0.3036, 0.9887], ["Y", 0.0151, 0.4627, 0.1283], ["Y", 0.0545, 0.1607, 0.5364], ["Y", 0.0454, 0.9803, 0.7957], ["O", 0.2963, 0.2879, 0.7735], ["O", 0.2037, 0.5487, 0.1444], ["O", 0.1345, 0.8089, 0.897], ["Y", 0.0818, 0.1507, 0.0452], ["O", 0.9932, 0.6278, 0.8164], ["Y", 0.2572, 0.3688, 0.5812], ["O", 0.0603, 0.3526, 0.6208], ["Y", 0.2722, 0.7248, 0.0278], ["Y", 0.6229, 0.0664, 0.2241], ["O", 0.5245, 0.1743, 0.0927], ["Y", 0.5692, 0.8212, 0.0413], ["Y", 0.133, 0.6531, 0.3347], ["O", 0.7701, 0.9955, 0.3823], ["O", 0.768, 0.7972, 0.5598], ["Y", 0.4215, 0.6512, 0.5688], ["O", 0.942, 0.6892, 0.0453], ["Y", 0.871, 0.814, 0.1842], ["Y", 0.2701, 0.4049, 0.9256], ["O", 0.3139, 0.2961, 0.073], ["O", 0.2307, 0.8029, 0.2041], ["Y", 0.8944, 0.1544, 0.2635], ["Y", 0.727, 0.79, 0.7509], ["Al", 0.2305, 0.8996, 0.5827], ["O", 0.6583, 0.6485, 0.9885], ["Y", 0.5615, 0.3534, 0.435], ["O", 0.6778, 0.1648, 0.8628], ["Y", 0.3844, 0.5366, 0.2505], ["Y", 0.1331, 0.9565, 0.2723], ["O", 0.9147, 0.2578, 0.4382], ["Y", 0.9814, 0.4527, 0.4643], ["O", 0.348, 0.5792, 0.9189], ["O", 0.1148, 0.1441, 0.7198], ["Y", 0.1382, 0.6666, 0.684], ["O", 0.0038, 0.8085, 0.3267], ["O", 0.1984, 0.0677, 0.9157], ["O", 0.2939, 0.0205, 0.6616], ["O", 0.7739, 0.1651, 0.1067], ["Y", 0.6916, 0.633, 0.442], ["Y", 0.386, 0.0919, 0.4963], ["O", 0.0834, 0.8736, 0.6236], ["O", 0.4581, 0.689, 0.1553], ["O", 0.0641, 0.6289, 0.5179], ["O", 0.5445, 0.4193, 0.0828], ["O", 0.2242, 0.1909, 0.4494], ["Y", 0.6673, 0.5553, 0.1597], ["O", 0.0384, 0.2773, 0.196], ["O", 0.2286, 0.0943, 0.1738], ["Y", 0.4053, 0.8299, 0.3037], ["Y", 0.8373, 0.5579, 0.9154], ["O", 0.6739, 0.2181, 0.3502], ["O", 0.2829, 0.5399, 0.6558], ["O", 0.8051, 0.4978, 0.5144], ["O", 0.0836, 0.3548, 0.9532], ["O", 0.2668, 0.9255, 0.4346], ["O", 0.5318, 0.7355, 0.7241], ["O", 0.9504, 0.1202, 0.8987], ["O", 0.832, 0.3842, 0.8301], ["O", 0.5762, 0.516, 0.3248], ["Y", 0.4457, 0.9086, 0.7699], ["O", 0.6329, 0.9067, 0.8717], ["Y", 0.533, 0.2154, 0.7427], ["Al", 0.2647, 0.1318, 0.7838], ["O", 0.5349, 0.7611, 0.4444], ["Y", 0.7794, 0.0299, 0.9515], ["O", 0.7236, 0.9219, 0.1118], ["Y", 0.9302, 0.8917, 0.4915], ["O", 0.9835, 0.5376, 0.2914], ["O", 0.5645, 0.5188, 0.5661], ["O", 0.013, 0.0428, 0.3926], ["Y", 0.7702, 0.1568, 0.5121], ["O", 0.4134, 0.095, 0.8434], ["O", 0.1952, 0.4316, 0.3947], ["Y", 0.2235, 0.279, 0.2792], ["O", 0.9833, 0.0099, 0.1473], ["O", 0.3935, 0.8589, 0.9509], ["O", 0.5023, 0.0046, 0.3739], ["O", 0.3286, 0.6541, 0.3863], ["Y", 0.5301, 0.579, 0.8544], ["O", 0.4175, 0.3312, 0.2835], ["O", 0.8916, 0.8613, 0.8604], ["Al", 0.4566, 0.3039, 0.1341], ["O", 0.9017, 0.0502, 0.6169], ["O", 0.3035, 0.7859, 0.6531], ["Y", 0.6255, 0.9167, 0.4908], ["O", 0.8142, 0.4502, 0.0771], ["O", 0.6619, 0.2751, 0.6025], ["O", 0.4291, 0.2701, 0.555], ["Y", 0.3695, 0.0541, 0.0345], ["O", 0.4774, 0.9447, 0.1566], ["O", 0.5452, 0.0269, 0.6252], ["Y", 0.9945, 0.2887, 0.798], ["O", 0.5725, 0.3947, 0.8234]]}, "structure_after_r2scan": {"lattice_angstrom": [[11.444, -0.039, -0.089], [-0.039, 11.424, 0.222], [-0.089, 0.222, 11.168]], "sites_fractional": [["Al", 0.9947, 0.7467, 0.9149], ["O", 0.7171, 0.5947, 0.7828], ["O", 0.7497, 0.6916, 0.2684], ["Y", 0.6996, 0.4396, 0.6773], ["Y", 0.6918, 0.2954, 0.9833], ["Y", 0.0275, 0.4714, 0.1266], ["Y", 0.0555, 0.1636, 0.5316], ["Y", 0.0441, 0.9786, 0.7971], ["O", 0.3055, 0.2764, 0.7595], ["O", 0.2006, 0.5657, 0.1541], ["O", 0.1324, 0.8056, 0.8973], ["Y", 0.0906, 0.1589, 0.0378], ["O", 0.9893, 0.6304, 0.8141], ["Y", 0.2616, 0.3692, 0.571], ["O", 0.0645, 0.351, 0.6116], ["Y", 0.2739, 0.7244, 0.0345], ["Y", 0.626, 0.0702, 0.2244], ["O", 0.5247, 0.1848, 0.0864], ["Y", 0.5704, 0.8188, 0.052], ["Y", 0.1349, 0.6586, 0.3345], ["O", 0.7637, 0.0002, 0.3907], ["O", 0.7627, 0.7992, 0.5699], ["Y", 0.4177, 0.6493, 0.584], ["O", 0.9481, 0.6744, 0.0487], ["Y", 0.8722, 0.8035, 0.1804], ["Y", 0.2686, 0.4108, 0.8883], ["O", 0.3148, 0.3129, 0.0542], ["O", 0.2261, 0.8128, 0.2061], ["Y", 0.902, 0.1629, 0.2553], ["Y", 0.7205, 0.7808, 0.7648], ["Al", 0.2248, 0.8978, 0.5848], ["O", 0.6685, 0.6518, 0.0018], ["Y", 0.5609, 0.3504, 0.4281], ["O", 0.6768, 0.1599, 0.859], ["Y", 0.3806, 0.5396, 0.2648], ["Y", 0.1299, 0.9621, 0.2713], ["O", 0.9146, 0.264, 0.4323], ["Y", 0.9672, 0.4584, 0.47], ["O", 0.3491, 0.5791, 0.9274], ["O", 0.1145, 0.1433, 0.7187], ["Y", 0.137, 0.6641, 0.688], ["O", 0.9997, 0.8123, 0.3286], ["O", 0.1998, 0.063, 0.9172], ["O", 0.2874, 0.016, 0.6629], ["O", 0.7727, 0.1598, 0.1043], ["Y", 0.6792, 0.6379, 0.4449], ["Y", 0.3821, 0.0901, 0.4954], ["O", 0.0784, 0.8708, 0.623], ["O", 0.444, 0.698, 0.1614], ["O", 0.0708, 0.6182, 0.5193], ["O", 0.5555, 0.4288, 0.0653], ["O", 0.2226, 0.1961, 0.4457], ["Y", 0.6872, 0.5416, 0.1654], ["O", 0.0496, 0.2824, 0.1897], ["O", 0.2357, 0.1007, 0.1743], ["Y", 0.3996, 0.8342, 0.3081], ["Y", 0.8454, 0.5444, 0.912], ["O", 0.6749, 0.2244, 0.3433], ["O", 0.2773, 0.5274, 0.6795], ["O", 0.7966, 0.5034, 0.5195], ["O", 0.0848, 0.3588, 0.9333], ["O", 0.2628, 0.9287, 0.4354], ["O", 0.5277, 0.7277, 0.738], ["O", 0.9516, 0.1186, 0.896], ["O", 0.8275, 0.3772, 0.8253], ["O", 0.5773, 0.5177, 0.3211], ["Y", 0.4433, 0.9031, 0.7754], ["O", 0.6317, 0.9032, 0.8752], ["Y", 0.5264, 0.2095, 0.7387], ["Al", 0.2644, 0.1252, 0.7814], ["O", 0.5303, 0.7647, 0.4542], ["Y", 0.7812, 0.0261, 0.951], ["O", 0.7285, 0.9186, 0.117], ["Y", 0.9217, 0.898, 0.4921], ["O", 0.9894, 0.5346, 0.2922], ["O", 0.5534, 0.5161, 0.5606], ["O", 0.0087, 0.0471, 0.3895], ["Y", 0.7714, 0.1619, 0.5082], ["O", 0.4124, 0.0873, 0.8431], ["O", 0.2361, 0.4387, 0.3817], ["Y", 0.2351, 0.2811, 0.2692], ["O", 0.9891, 0.0243, 0.1426], ["O", 0.3948, 0.8606, 0.959], ["O", 0.5001, 0.0093, 0.3765], ["O", 0.3265, 0.6632, 0.397], ["Y", 0.5332, 0.5644, 0.8853], ["O", 0.4253, 0.3352, 0.2682], ["O", 0.8904, 0.8576, 0.8694], ["Al", 0.4577, 0.3167, 0.1155], ["O", 0.9038, 0.0546, 0.6175], ["O", 0.2984, 0.7822, 0.6566], ["Y", 0.6202, 0.9201, 0.5002], ["O", 0.8242, 0.4377, 0.0786], ["O", 0.6608, 0.2732, 0.5987], ["O", 0.4294, 0.2668, 0.5468], ["Y", 0.3732, 0.0524, 0.0355], ["O", 0.4862, 0.9483, 0.1596], ["O", 0.5345, 0.0252, 0.6284], ["Y", 0.9876, 0.2831, 0.7876], ["O", 0.5628, 0.3871, 0.821]]}, "run_times": ["r²SCAN and HSE06 on the channel's crystal in our DFT code (8 atoms): 279 s on 16 vCPUs (AMD EPYC).", "melt, quench and vibrations of the glass with PET-MAD, 6 runs (100 atoms): 1,407 to 1,757 s each on 4 vCPUs (AMD EPYC).", "r²SCAN relaxation of the glass in our DFT code, 6 runs (100 atoms): 154 to 314 s each on 16 vCPUs (AMD EPYC).", "levels of the glass in our DFT code, once with HSE06 and twice with dielectric-dependent PBE0, 6 runs (100 atoms): 286 to 358 s each on 16 vCPUs (AMD EPYC, Intel Xeon).", "melt and quench of the insulator on the channel with PET-MAD, 10 runs (240 atoms): 413 to 1,044 s each on 16 vCPUs (Intel Xeon).", "r²SCAN relaxation of the stack in our DFT code, 10 runs (240 atoms): 258 to 469 s each on 16 vCPUs (AMD EPYC, Intel Xeon)."]}